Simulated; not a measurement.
{"formula": "TaV2O6", "space_group": "Amm2", "property": "a calculation that gave no result", "of": {"calculation": "a core-hole calculation", "settings": {"element": "O", "functional": "r2scan+u"}}, "method": {"name": "a core-hole calculation in r²SCAN+U, for the crystal as relaxed in r²SCAN+U (U = 1 eV on V)", "program": "dft"}, "notes": ["The remaining notes are on the crystal's structure and ground state.", "In our tests on oxides, the gap in r²SCAN with a U missed measured ones by 0.5 eV on average, and was about as often too wide as too narrow.", "r²SCAN+U can choose the wrong magnetic order, or give one to a crystal that really has none.", "With a U, an order of the d orbitals can distort a crystal far more than it really does."], "structure": {"cell": {"a": 9.049, "b": 6.5, "c": 6.526}, "sites": [["Ta", "2a", 0, 0, 0], ["Ta", "2b", 0.5, 0, 0.4671], ["V", "4c", 0.1658, 0, 0.4961], ["V", "4c", 0.3328, 0, 0.9718], ["O", "2a", 0, 0, 0.2915], ["O", "2a", 0, 0, 0.684], ["O", "4c", 0.3346, 0, 0.2878], ["O", "4c", 0.3391, 0, 0.697], ["O", "4e", 0.5, 0.195, 0.9948], ["O", "8f", 0.1686, 0.1967, 0.9867]], "relaxed_in": "r²SCAN+U (U = 1 eV on V)", "starting_structure": "a calculated one from the Alexandria database"}, "ground_state": {"method": "r²SCAN+U", "program": "dft", "energy_above_hull_meV_per_atom": 7, "magnetic_order": "ferromagnetic"}, "notes_on_the_results": {"notes": ["The DFT code gave no binding energy, since with the hole the supercell's moments or occupations changed by more than it allows for a hole.", "The remaining notes are on the crystal's structure and ground state.", "The crystal's relaxation began in space group P4_2/mnm with 18 atoms in the primitive cell, and didn't keep that symmetry."]}, "run_times": {"this_calculation": ["r²SCAN+U single point (18 atoms, 64 k-points, spin-polarised): 21 s on 4 vCPUs (AMD EPYC).", "PBEsol+U DFPT permittivity and Born charges with their ground state (18 atoms, 192 k-points, further k-points of its own for the field's response, spin-polarised): 2.2 min on 16 vCPUs (AMD EPYC).", "pydefect, image-charge correction: 2 s on 4 vCPUs (AMD EPYC).", "r²SCAN+U ΔSCF core-level binding energy from a ground state and a core-hole run (72 atoms, 16 k-points, spin-polarised): 4.1 min on 16 vCPUs (AMD EPYC).", "r²SCAN+U ΔSCF core-level binding energy from a ground state and a core-hole run, with its final state rejected (72 atoms, 16 k-points, spin-polarised): 4.9 min on 16 vCPUs (AMD EPYC).", "Together these used 3.0 vCPU-hours."]}}